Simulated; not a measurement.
{"guest": "I", "face": "Rh(100)", "about": "I in place of Rh, from the face inwards. That bears on whether it gathers at the face of a growing film of Rh, or is buried in it.", "method": "Plane-wave PAW DFT in VASP 6.6.1, with its usual datasets at 450 eV. rev-vdW-DF2 made the structures, from the proposals of the learned potential PET-MAD. RPBE, BEEF-vdW and r²SCAN+rVV10 are single points on those, with all lengths scaled to each one's own lattice. The face is an ideal one, in a small cell with no other defect, and energies are electronic unless they say otherwise. The slab is Rh48, 9.4 Å thick with its lowest 16 atoms held, in a cell of 0.58 nm² by 23 Å. Its k-mesh is 3×3 for structures and 5×5 for energies, which are extrapolated from a Gaussian smearing of 0.2 eV, and have a dipole correction. The slab's runs have no spin, and each state was tested for a magnet from one start in rev-vdW-DF2. Against rev-vdW-DF2's, lengths are +1.2% in RPBE, +1.2% in BEEF-vdW, -0.3% in r²SCAN+rVV10. The guest is counted from HI less ½ H2, in the gas, and the atom that it replaces from solid Rh.", "search": "One Rh atom was replaced in each of 3 of its planes. At each site, PET-MAD relaxed 32 starts up to 1.5 Å off the site, and DFT the lowest one or two that stayed within 2.4 Å of it and left the other atoms on theirs. Any structure in which whole planes of the film had slid was set aside, even if lower, since these values are for the unfaulted film. The guest may be lower between the atoms, on top of the face, or where a neighbour has filled the site, none of which is sought here, and nor is any barrier.", "known_errors": ["Our check against measurements, mostly quoted ones, had only lone atoms in pure metals, with no halogen and only two on a lattice site. It added the interstitials' zero-point energies. For the deepest H's energy against the enthalpy of solution in the bulk, in 14 cases (H), rev-vdW-DF2 was off by a mean 0.11 eV (24% of their mean size), and by 21% in the changes between them, which met our mark. The first figure is 42% in RPBE, 52% in BEEF-vdW and 23% in r²SCAN+rVV10. For the face's state against the deepest, beside the enthalpy of segregation, in 15 cases (C, S, Si and H), rev-vdW-DF2 was off by a mean 0.29 eV (23% of their mean size), and by 56% in the changes between them, which missed our mark. The first figure is 25% in RPBE, 25% in BEEF-vdW and 30% in r²SCAN+rVV10. Those on a lattice site were off by 0.70 eV (50%) and 0.75 eV (79%), against measurements that we had marked beforehand as weak.", "In random samples, the differences between a case's states and tops moved by a mean 0.01 eV (1% of their mean size) and at most 0.10 eV, in 174 cases, with two more k-points each way in rev-vdW-DF2. Lone atoms' formation energies then moved by a mean 0.01 eV (1% of their mean size) and at most 0.14 eV, in 171 cases. The Bader charges' grid wasn't tested.", "Our DFT code, a second code with its own datasets, differed on the energies between states and tops by a mean 0.02 eV (1% of their mean size) and at most 0.14 eV, in 122 cases, and in r²SCAN+rVV10 by a mean 0.02 eV (1% of their mean size) and at most 0.15 eV, in 122 cases. It didn't repeat the formation energies.", "On lattice sites, a larger slab moved those differences in rev-vdW-DF2 by a mean 0.11 eV (13% of their mean size) and at most 0.53 eV, in 18 cases, and the formation energies by a mean 0.09 eV (5% of their mean size) and at most 0.59 eV, in 20 cases.", "Between the atoms, a larger slab moved those differences in rev-vdW-DF2 by a mean 0.08 eV (4% of their mean size) and at most 0.37 eV, in 9 cases, and the formation energies by a mean 0.05 eV (4% of their mean size) and at most 0.20 eV, in 9 cases.", "With three times the starts, on the same potential, 1 of 119 states and 1 of 15 tops were new or over 0.05 eV lower."], "sites": [{"site_under_the_outermost_atoms_Å": 0.0, "the_guest_lies": "beside or over the vacancy, rather than in it", "formation_energy_eV": {"rev-vdW-DF2": -1.83, "RPBE": -1.08, "BEEF-vdW": -1.5, "r²SCAN+rVV10": -1.96, "range": "0.88 eV, 55% of their mean size", "signs": "agree"}, "energy_over_that_at_3.7_Å_eV": {"rev-vdW-DF2": -4.03, "RPBE": -3.83, "BEEF-vdW": -3.74, "r²SCAN+rVV10": -4.4, "range": "0.66 eV, 17% of their mean size", "signs": "agree"}, "in_rev-vdW-DF2": {"move_off_the_site_Å": 1.19, "height_over_the_clean_face's_outermost_atoms_Å": 1.19, "nearest_neighbours_Å": {"Rh": [2.88, 2.9, 2.91, 2.93]}, "bader_charge_e": -0.08, "largest_move_of_a_film_atom_Å": 0.04, "it_and_its_neighbours_Å": "I 0.00 0.00 1.19; Rh 1.86 -1.86 0.00; Rh 1.86 1.89 0.00; Rh -1.90 -1.86 0.00; Rh -1.90 1.89 0.00"}}, {"site_under_the_outermost_atoms_Å": 1.8, "the_guest_lies": "in the site", "formation_energy_eV": {"rev-vdW-DF2": 1.9, "RPBE": 2.4, "BEEF-vdW": 1.94, "r²SCAN+rVV10": 2.06, "range": "0.50 eV, 24% of their mean size", "signs": "agree"}, "energy_over_that_at_3.7_Å_eV": {"rev-vdW-DF2": -0.29, "RPBE": -0.36, "BEEF-vdW": -0.29, "r²SCAN+rVV10": -0.38, "range": "0.09 eV, 27% of their mean size", "signs": "agree"}, "in_rev-vdW-DF2": {"move_off_the_site_Å": 0.66, "height_over_the_clean_face's_outermost_atoms_Å": -1.17, "nearest_neighbours_Å": {"Rh": [2.54, 2.54, 2.54, 2.54, 2.79, 2.79, 2.79, 2.79]}, "bader_charge_e": 0.41, "largest_move_of_a_film_atom_Å": 0.32, "it_and_its_neighbours_Å": "I 0.00 0.00 -1.17; Rh 2.14 0.00 0.20; Rh 0.00 2.14 0.21; Rh 0.00 -2.14 0.20; Rh -2.14 0.00 0.21; Rh 1.91 -1.91 -1.84; Rh -1.91 1.91 -1.84; Rh 1.91 1.91 -1.84; Rh -1.91 -1.91 -1.84"}}, {"site_under_the_outermost_atoms_Å": 3.7, "the_guest_lies": "in the site", "formation_energy_eV": {"rev-vdW-DF2": 2.2, "RPBE": 2.75, "BEEF-vdW": 2.23, "r²SCAN+rVV10": 2.44, "range": "0.55 eV, 23% of their mean size", "signs": "agree"}, "in_rev-vdW-DF2": {"move_off_the_site_Å": 0.07, "height_over_the_clean_face's_outermost_atoms_Å": -3.67, "nearest_neighbours_Å": {"Rh": [2.75, 2.75, 2.75, 2.75, 2.76, 2.76, 2.76, 2.76, 2.79, 2.79, 2.79, 2.79]}, "bader_charge_e": 0.32, "largest_move_of_a_film_atom_Å": 0.13, "it_and_its_neighbours_Å": "I 0.00 0.00 -3.67; Rh 0.00 1.93 -1.71; Rh 1.93 0.00 -1.71; Rh -1.93 0.00 -1.71; Rh 0.00 -1.94 -1.71; Rh 1.95 1.95 -3.69; Rh -1.95 1.95 -3.69; Rh 1.95 -1.95 -3.69; Rh -1.95 -1.95 -3.69; Rh 0.00 1.94 -5.67; Rh 1.94 0.00 -5.67; Rh -1.94 0.00 -5.67; Rh 0.00 -1.94 -5.67"}}], "doubts": ["Some of these results are doubtful; see the notes after them."], "notes_on_the_results": {"doubts": ["The state at 0.0 Å isn't the lowest that was found. A structure with the guest over 2.4 Å from the site lies 0.20 eV lower, in rev-vdW-DF2 on the structures' mesh, and such structures weren't sought for themselves.", "The state at 1.8 Å isn't the lowest that was found. A structure with the guest over 2.4 Å from the site lies 2.88 eV lower, in rev-vdW-DF2 on the structures' mesh, and such structures weren't sought for themselves."]}, "run_times": ["rev-vdW-DF2 single points on a crystal at several volumes in VASP (1 atoms): 361 s on 16 vCPUs (AMD EPYC).", "RPBE single points on a crystal at several volumes in VASP (1 atoms): 28 s on 16 vCPUs (Intel Xeon).", "BEEF-vdW single points on a crystal at several volumes in VASP (1 atoms): 242 s on 16 vCPUs (Intel Xeon).", "r²SCAN+rVV10 single points on a crystal at several volumes in VASP (1 atoms): 82 s on 16 vCPUs (AMD EPYC).", "a search with the learned potential PET-MAD, 4 runs (48 atoms): 43 to 79 s each on 16 vCPUs (AMD EPYC).", "rev-vdW-DF2 relaxation of a slab in VASP, with the learned potential PET-MAD choosing the steps, 7 runs (48 atoms): 665 to 1,273 s each on 16 vCPUs (AMD EPYC, Intel Xeon).", "rev-vdW-DF2 single point on a slab in VASP, with Bader's charges by critic2, 4 runs (48 atoms): 605 to 1,003 s each on 16 vCPUs (AMD EPYC, Intel Xeon).", "RPBE, BEEF-vdW and r²SCAN+rVV10 single points on a slab in VASP, 4 runs (48 atoms): 4,071 to 4,822 s each on 16 vCPUs (AMD EPYC, Intel Xeon).", "rev-vdW-DF2 test for spin in VASP, 4 runs (48 atoms): 1,551 to 4,755 s each on 16 vCPUs (AMD EPYC, Intel Xeon).", "rev-vdW-DF2 relaxation of a molecule, and its single points in four functionals, in VASP, 2 runs (2 atoms): 132 to 291 s each on 16 vCPUs (AMD EPYC, Intel Xeon)."]}